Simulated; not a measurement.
{"formula": "Hf12InAl3", "space_group": "P4/mmm", "property": "electric field gradients and quadrupole couplings", "method": {"name": "r²SCAN", "program": "dft", "known_error": "In our tests on 74 crystals, 83 quadrupole couplings of various elements lay typically 10% from the measured ones, and within 25% four times in five, though small ones can be far off."}, "notes": ["The gradients are for atoms at rest. Vzz is the tensor's principal value of largest size. A coupling is the size of eQVzz/h, for the isotope's tabulated quadrupole moment Q (Stone, IAEA, INDC(NDS)-0833, 2021). A site's number counts its element's sites in the structure's order.", "Spin–orbit coupling is left out, which can move the gradients at and beside Hf and In. In our tests it moved some heavy elements' by next to nothing, and Bi's in Bi₂Se₃ by over half."], "values": {"sites": {"Hf1": {"Vzz_1e21_V_per_m2": -14.8, "asymmetry": 0.0, "isotope": "177Hf", "quadrupole_coupling_size_MHz": 1204, "highest_NQR_line_MHz": 258}, "Hf2": {"Vzz_1e21_V_per_m2": -8.51, "asymmetry": 0.0, "isotope": "177Hf", "quadrupole_coupling_size_MHz": 694, "highest_NQR_line_MHz": 149}, "Hf3": {"Vzz_1e21_V_per_m2": -6.2, "asymmetry": 0.0, "isotope": "177Hf", "quadrupole_coupling_size_MHz": 505, "highest_NQR_line_MHz": 108}, "Hf4": {"Vzz_1e21_V_per_m2": -11.7, "asymmetry": 0.05, "isotope": "177Hf", "quadrupole_coupling_size_MHz": 954, "highest_NQR_line_MHz": 204}, "Hf5": {"Vzz_1e21_V_per_m2": -6.8, "asymmetry": 0.06, "isotope": "177Hf", "quadrupole_coupling_size_MHz": 554, "highest_NQR_line_MHz": 119}, "In": {"Vzz_1e21_V_per_m2": 1.71, "asymmetry": 0.0, "isotope": "115In", "quadrupole_coupling_size_MHz": 31.9, "highest_NQR_line_MHz": 5.32}, "Al1": {"Vzz_1e21_V_per_m2": -0.07, "asymmetry": 0.0, "Vzz_axis": "along c", "isotope": "27Al", "quadrupole_coupling_size_MHz": 0.26, "highest_NQR_line_MHz": 0.078}, "Al2": {"Vzz_1e21_V_per_m2": -0.13, "asymmetry": 0.0, "Vzz_axis": "along c", "isotope": "27Al", "quadrupole_coupling_size_MHz": 0.471, "highest_NQR_line_MHz": 0.141}}}, "structure": {"cell": {"a": 4.345, "c": 17.361}, "sites": [["Hf", "1a", 0, 0, 0], ["Hf", "1b", 0, 0, 0.5], ["Hf", "2g", 0, 0, 0.2525], ["Hf", "4i", 0, 0.5, 0.1296], ["Hf", "4i", 0, 0.5, 0.3762], ["In", "1c", 0.5, 0.5, 0], ["Al", "1d", 0.5, 0.5, 0.5], ["Al", "2h", 0.5, 0.5, 0.2521]], "relaxed_in": "r²SCAN", "starting_structure": "a calculated one from the Alexandria database"}, "ground_state": {"method": "r²SCAN", "program": "dft", "energy_above_hull_meV_per_atom": 12, "magnetic_order": "none"}, "notes_on_the_results": {"notes": ["By Löwdin's projections, Al1's p orbital along the axis of Vzz holds 0.84 electrons, and the two across it 0.84 each on average; Al2's p orbital along the axis of Vzz holds 0.85 electrons, and the two across it 0.84 each on average. These counts move charge from anions to cations, so they compare only between sites with like neighbours, and to about 0.03 electron. In our tests an imbalance of under 0.2 electron followed the gradient poorly.", "At Hf1, Hf2, Hf3, Hf4, Hf5 and In, a coarser mesh of k-points may change the gradient by up to a quarter, or by 0.04 × 10²¹ V/m² where it is small."]}, "run_times": {"this_property": ["r²SCAN single point with electric field gradients (16 atoms, 576 k-points): 34 s on 16 vCPUs (Intel Xeon).", "r²SCAN single point with electric field gradients (16 atoms, 256 k-points): 42 s on 4 vCPUs (AMD EPYC).", "r²SCAN single point (16 atoms, 676 k-points): 33 s on 16 vCPUs (AMD EPYC).", "Together these used 21 vCPU-minutes."]}}